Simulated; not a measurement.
{"formula": "CuAg2Zn8", "space_group": "C2/m", "property": "orbital make-up of the electronic states", "method": {"name": "r²SCAN, with Löwdin's projections of the states", "program": "our DFT code", "known_error": "In our tests on 61 crystals, our DFT code and VASP agreed within 0.05 eV on a centre and 1 point on a share nine times in ten, but another choice of orbitals often changes a share by 10 to 60% of itself, and typically moves a centre by 0.1 eV, or by 0.3 for an early metal's d and 0.7 for a metal's p."}, "notes": ["Our DFT code projects the states on free atoms' orbitals, made orthogonal by Löwdin's method, and our own script averages over energy, so counts and shares are approximate.", "A shell's centre is the mean energy of the middle 80% of its filled states, over all its element's atoms, and its marks are the means around their 10% and 90% points. Its count includes its share of the bonds, so a formally empty shell has one too.", "In our tests against measurement (in arXiv:1505.05245 and arXiv:2007.11150), r²SCAN put the d states of Zn and Cd 1.6 to 3.2 eV too high.", "Energies are from the Fermi level, and states are counted down to −12 eV, or −17 for Zn 3d. A shell may have gaps between its marks, so its centre is a mean and needn't be a level. Weight in a distant band can pull a mark far out, and the centre too.", "Densities of states are of both spins, and are converged to about 5%, except beside narrow peaks and in dips. Those at the Fermi level are averaged over about 0.1 eV, so beside a steep edge they take in its tail."], "caution": "Some of these results are doubtful; see the notes after them.", "values": {"filled_shells": {"Cu 3d": {"electrons_per_atom": 9.8, "centre_eV": -3.62, "lower_mark_eV": -4.5, "upper_mark_eV": -2.8}, "Ag 4d": {"electrons_per_atom": 9.8, "centre_eV": -5.7, "lower_mark_eV": -7.2, "upper_mark_eV": -4.6}, "Zn 3d": {"electrons_per_atom": 10.0, "centre_eV": -8.02, "lower_mark_eV": -8.6, "upper_mark_eV": -7.4}}, "states_at_the_fermi_level_per_eV_per_atom": 0.21, "mean_states_per_eV_per_atom_in_ranges_from_the_fermi_level": {"−1.5 to 0 eV": 0.24, "−0.3 to 0 eV": 0.22, "0 to 0.3 eV": 0.22, "0 to 1.5 eV": 0.27}, "shares_at_the_fermi_level_percent": {"Cu 3d": 3, "Ag 4d": 2, "Zn 3d": 2, "the rest": 93}, "states_at_the_fermi_level_per_eV_per_atom_of_its_element": {"Cu 3d": 0.065, "Ag 4d": 0.027, "Zn 3d": 0.005}}, "structure": {"cell": {"a": 13.884, "b": 3.818, "c": 6.153, "beta": 105.99}, "sites": [["Cu", "2a", 0, 0, 0], ["Ag", "4i", 0.275, 0, 0.3539], ["Zn", "4i", 0.0866, 0, 0.4415], ["Zn", "4i", 0.1743, 0, 0.9055], ["Zn", "4i", 0.3689, 0, 0.8326], ["Zn", "4i", 0.4593, 0, 0.2723]], "relaxed_in": "r²SCAN", "starting_structure": "a calculated one from the Alexandria database"}, "ground_state": {"method": "r²SCAN", "program": "our DFT code", "energy_above_hull_meV_per_atom": 39, "magnetic_order": "none"}, "notes_on_the_results": {"notes": ["Within 1.5 eV of the Fermi level the density of states, per eV and atom and averaged over about 0.1 eV, is highest (0.30) at +1.30 eV. Within 1.5 eV of the Fermi level it is lowest (0.21) at +0.05 eV.", "The rest of the states lies in shells that aren't named, such as most elements' outer s, or in no orbital, as between the atoms. At the Fermi level it is so large that the named shells are a poor description. Most metals' empty p shells aren't projected on, so their neighbours' counts and shares take in part of that weight."]}, "run_times": {"this_property": ["Our DFT code, r²SCAN single point with density of states (11 atoms, 600 k-points, 3,564-point k-mesh for the density of states): 63 s on 16 vCPUs (AMD EPYC)."]}}